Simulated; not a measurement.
{"formula": "LiCaUS4", "space_group": "Imma", "property": "band gap", "method": {"name": "HSE06, without phonons or spin–orbit coupling", "program": "dft", "known_error": "We have no test on such magnets, and in our tests on four magnetic dioxides of actinides HSE06 missed the measured gap by 0.3 eV on average."}, "notes": ["Whether the gap is direct is judged in the zone of the magnetic cell, which is twice as large as the crystal's primitive cell and folds its bands.", "Spin–orbit coupling, which is left out, splits a partly filled f shell, and may change this gap markedly.", "The remaining notes are on the crystal's structure and ground state.", "A partly filled 5f shell has several states in r²SCAN, and a calculation can end in one that is up to 0.1 eV per atom above the lowest, with another gap and another ranking of the magnetic orders.", "The ground state's moments on uranium are the spins alone, without the orbital moments that spin–orbit coupling brings. The real moments on uranium, and their order, may be quite different, or they may vanish.", "r²SCAN puts the filled 5f levels of uranium too high and the empty ones too low, so the real gap may be much wider than r²SCAN's.", "r²SCAN+rVV10 can choose the wrong magnetic order, or give one to a crystal that really has none."], "structure": {"cell": {"a": 7.817, "b": 8.06, "c": 11.057}, "sites": [["Li", "4e", 0, 0.25, 0.645], ["Ca", "4c", 0.25, 0.25, 0.25], ["U", "4a", 0, 0, 0], ["S", "8h", 0, 0.0051, 0.2305], ["S", "8i", 0.2257, 0.25, 0.9959]], "relaxed_in": "r²SCAN+rVV10", "starting_structure": "a calculated one from the Alexandria database"}, "values": {"band_gap_eV": 2.37, "gap_type": "indirect", "least_direct_gap_eV": 2.42, "band_gap_with_spin_orbit_eV": null}, "ground_state": {"method": "r²SCAN+rVV10", "program": "dft", "energy_above_hull_meV_per_atom": 61, "band_gap_eV": 1.15, "band_gap_with_spin_orbit_eV": 0.88, "magnetic_order": "antiferromagnetic"}, "notes_on_the_results": {"notes": ["HSE06 with spin–orbit coupling isn't set up here for magnets. The change that the coupling makes in r²SCAN+rVV10 would leave a gap of 2.09 eV, but what it does to this partly filled shell there needn't hold in HSE06."]}, "run_times": {"this_property": ["HSE06 single point with band energies, 2 runs (28 atoms, 18 k-points, bands at 7 k-points, spin-polarised): 11 to 18 min each on 32 vCPUs (Intel Xeon).", "PBEsol+U single point, 2 runs (28 atoms, 4 k-points, spin-polarised): 34 to 93 s each on 4 vCPUs (Intel Xeon).", "PBEsol+U search for the lowest filling of the orbitals (28 atoms, 4 k-points, spin-polarised, light settings): 57 s on 4 vCPUs (Intel Xeon).", "Together these used 16 vCPU-hours."]}}